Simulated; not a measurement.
{"formula": "CuV3(PO4)6", "space_group": "R3", "property": "a calculation that gave no result", "of": {"calculation": "the dielectric response"}, "method": {"name": "the dielectric response, for the crystal as relaxed in r²SCAN", "program": "dft"}, "notes": ["Perturbation theory here doesn't take r²SCAN with spin. So this calculation moves atoms for the vibrations and the Born charges, and takes the electronic permittivity from HSE06, or failing that from PBEsol. It also repeats the whole in PBEsol, for comparison.", "The remaining notes are on the crystal's structure and ground state.", "r²SCAN can choose the wrong magnetic order, or give one to a crystal that really has none."], "caution": "The crystal's structure or ground state is in some doubt; see the notes after the results.", "structure": {"cell": {"a": 8.246, "c": 21.459}, "sites": [["Cu", "3a", 0, 0, 0.0019], ["V", "3a", 0, 0, 0.2203], ["V", "3a", 0, 0, 0.4972], ["V", "3a", 0, 0, 0.7148], ["P", "9b", 0.0046, 0.2812, 0.1063], ["P", "9b", 0.0014, 0.7203, 0.6083], ["O", "9b", -0.0107, 0.8127, 0.5477], ["O", "9b", 0.0686, 0.2131, 0.7608], ["O", "9b", -0.0048, 0.8175, 0.2684], ["O", "9b", 0.0812, 0.2224, 0.0527], ["O", "9b", 0.1428, 0.4922, 0.116], ["O", "9b", 0.1924, 0.7333, 0.3296], ["O", "9b", 0.1556, 0.4758, 0.834], ["O", "9b", 0.1952, 0.7503, 0.6149]], "relaxed_in": "r²SCAN", "starting_structure": "a calculated one from the Materials Project"}, "ground_state": {"method": "r²SCAN", "program": "dft", "energy_above_hull_meV_per_atom": 41, "magnetic_order": "antiferromagnetic"}, "notes_on_the_results": {"notes": ["It was stopped before it finished.", "The remaining notes are on the crystal's structure and ground state.", "Without a U, the gap in r²SCAN of a compound with moments on an open d shell can be several times too narrow."]}, "run_times": {"this_calculation": ["r²SCAN finite-difference Γ-point phonons with their ground state, unfinished (68 atoms, 32 k-points, spin-polarised): 6.4 h on 16 vCPUs (Intel Xeon)."]}}